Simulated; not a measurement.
{"formula": "Fr2US3", "space_group": "C2/m", "property": "magnetic ground state among collinear orders", "method": {"name": "r²SCAN+rVV10", "program": "dft", "known_error": "On compounds of Ce, Yb and the actinides in our tests, it told rightly whether a magnet has a net moment or is an antiferromagnet in 29 of 41, and gave moments to 30 of 43 that have no magnetic order."}, "notes": ["The moments are spins alone, and a site's is that within a sphere whose radius is about 0.4 of its atom's shortest bond.", "A label such as S1 counts that element's sites, in the structure's order.", "Nearly all the compounds of Fr from which the hull is built are copies of like elements' compounds, so a missing competing phase is likelier than usual.", "A partly filled 5f shell has several states in r²SCAN, and a calculation can end in one that is up to 0.1 eV per atom above the lowest, with another gap and another ranking of the magnetic orders.", "The moments on uranium are the spins alone, without the orbital moment, which opposes the spin and is usually as large or larger. The real moments on uranium, and their order, may be quite different, or they may vanish."], "caution": "Some of these results are doubtful; see the notes after them.", "values": {"magnetic_order": "ferromagnetic", "kind_of_order_is_decided_in_this_method": false, "net_moment_μB_per_formula_unit": 2.0, "magnetisation_T": 0.12, "site_moments_μB": {"U": 1.92, "S1": -0.06, "S2": -0.03}, "list_of_orders": [{"order": "spins opposed in all of the U–U pairs at 4.35 Å, all at 4.37 Å and none at 8.59 Å", "energy_meV_per_magnetic_atom": -78}, {"order": "spins opposed in all of the U–U pairs at 4.35 Å, all at 4.37 Å and all at 8.59 Å", "energy_meV_per_magnetic_atom": -78}, {"order": "spins opposed in all of the U–U pairs at 4.35 Å, none at 4.37 Å and all at 8.59 Å", "energy_meV_per_magnetic_atom": -77}, {"order": "spins opposed in none of the U–U pairs at 4.35 Å, all at 4.37 Å and none at 8.59 Å", "energy_meV_per_magnetic_atom": -45}, {"order": "parallel spins", "energy_meV_per_magnetic_atom": 0}]}, "structure": {"cell": {"a": 7.574, "b": 12.998, "c": 8.617, "beta": 107.17}, "sites": [["Fr", "2a", 0, 0, 0], ["Fr", "2d", 0, 0.5, 0.5], ["Fr", "4g", 0, 0.3514, 0], ["U", "4h", 0, 0.168, 0.5], ["S", "4i", 0.1587, 0, 0.6813], ["S", "8j", 0.236, 0.2035, 0.3092]], "relaxed_in": "r²SCAN+rVV10", "starting_structure": "a guess, made by putting other elements into another crystal's structure, with its cell estimated from like compounds, by learned potentials and a fit to DFT's volumes"}, "ground_state": {"method": "r²SCAN+rVV10", "program": "dft", "energy_above_hull_meV_per_atom": 0}, "notes_on_the_results": {"notes": ["By their coarse meshes of k-points, the list's energies can be several meV off.", "The magnetic order is undecided, since the states that were compared may fill their orbitals differently. The values are for the one that ends lowest.", "This is the lowest state found from 11 collinear starts. The list's distances and energies, per U, are from rougher runs with fewer k-points, on the structure relaxed from parallel spins. With the two compared states relaxed and with the full k-points, the best other state (spins opposed in all of the pairs at 4.35 Å, all at 4.37 Å and all at 8.59 Å) lies 9.8 meV per U higher. The list leaves out further states, from −44 up.", "The rougher runs and the final ones disagree by far more than their k-points explain, so they probably reached different fillings of the orbitals. So the differences from parallel spins in the list aren't couplings of the spins, and the order is in doubt.", "r²SCAN puts the filled 5f levels of uranium too high and the empty ones too low, so the real gap may be much wider than r²SCAN's. Spin–orbit coupling, which is left out, splits the 5f bands of uranium, and may change the band gap markedly.", "Its bands and formation energy have no values with spin–orbit coupling, since the further runs for that didn't find the crystal's gap again, even without the coupling.", "The sizes of their spin moments in μB with the coupling, and in brackets without it, are: U 1.84 (1.95), net 1.88 (2.00) per formula unit."]}}